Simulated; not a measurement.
{"formula": "C12H23Al2NO", "space_group": "P-1", "property": "Bader charges", "method": {"name": "r²SCAN+rVV10, with Bader's analysis of the density", "program": "our DFT code", "known_error": "In our tests on over 100 crystals, our DFT code's and VASP's mean charges of an element differed by 0.01 e in the median, and by about 0.3 e at most, in perchlorates, where our DFT code's match a calculation with all the electrons."}, "notes": ["Sites are numbered by element in the order of the structure's list, and are given only where an element's atoms differ by 0.05 e or more.", "A Bader charge is not an oxidation state: in a salt it's usually smaller, and in an alloy it also counts how the atoms share the space.", "Our own script averages the atoms' charges, and gives any maximum of the density on a bond between two like atoms of a non-metal or metalloid to those atoms.", "The remaining notes are on the crystal's structure and ground state.", "In a crystal of molecules, the gap in r²SCAN+rVV10 was typically 35 to 45% narrower than by G₀W₀ in our tests."], "structure": {"cell": {"a": 7.2, "b": 9.988, "c": 10.264, "alpha": 103.51, "beta": 96.16, "gamma": 97.33}, "sites": [["N", "2i", 0.0787, 0.4221, 0.3971], ["H", "2i", 0.0651, 0.2276, 0.5386], ["H", "2i", 0.0498, 0.5112, 0.1315], ["H", "2i", 0.1039, 0.4703, 0.3218], ["H", "2i", 0.131, 0.0891, 0.8965], ["H", "2i", 0.1338, 0.1755, 0.7658], ["H", "2i", 0.1598, -0.0067, 0.4691], ["H", "2i", 0.2365, 0.2656, 0.9312], ["H", "2i", 0.1837, 0.7129, 0.8431], ["H", "2i", 0.219, 0.4097, 0.7451], ["H", "2i", 0.2308, 0.3209, 0.1766], ["H", "2i", 0.2106, 0.8934, 0.9112], ["H", "2i", 0.2691, 0.5936, 0.2318], ["H", "2i", 0.2519, 0.7522, 0.437], ["H", "2i", 0.2983, 0.8213, 0.6139], ["H", "2i", 0.2597, 0.5193, 0.058], ["H", "2i", 0.3256, 0.0875, 0.1087], ["H", "2i", 0.4047, 0.5507, 0.779], ["H", "2i", 0.4043, 0.4025, 0.6466], ["H", "2i", 0.3939, 0.7989, 0.9465], ["H", "2i", 0.4346, 0.0468, 0.7919], ["H", "2i", 0.4609, 0.7292, 0.5299], ["H", "2i", 0.4553, 0.0768, 0.6277], ["H", "2i", 0.4914, 0.2205, 0.774], ["Al", "2i", 0.1303, 0.7554, 0.092], ["Al", "2i", 0.1854, 0.561, 0.5698], ["C", "2i", 0.1164, 0.1888, 0.8727], ["C", "2i", 0.1215, 0.1972, 0.4443], ["C", "2i", 0.1392, 0.2897, 0.3613], ["C", "2i", 0.1747, 0.0663, 0.4063], ["C", "2i", 0.1835, 0.5782, 0.133], ["C", "2i", 0.2157, 0.2496, 0.2413], ["C", "2i", 0.2462, 0.0287, 0.2855], ["C", "2i", 0.2401, 0.796, 0.9343], ["C", "2i", 0.2691, 0.1191, 0.2028], ["C", "2i", 0.3134, 0.472, 0.6972], ["C", "2i", 0.3095, 0.7314, 0.532], ["C", "2i", 0.4927, 0.8878, 0.2643], ["O", "2i", 0.2913, 0.8933, 0.245]], "relaxed_in": "r²SCAN+rVV10", "starting_structure": "a measured one from the Crystallography Open Database"}, "values": {"mean_charges_e": {"N": -1.63, "H": 0.03, "Al": 2.4, "C": -0.22, "O": -1.26}, "charges_of_unlike_sites_e": {"H1": 0.06, "H2": -0.03, "H3": 0.41, "H4": -0.01, "H5": -0.03, "H6": 0.07, "H7": -0.02, "H8": -0.02, "H9": 0.0, "H10": 0.07, "H11": -0.02, "H12": -0.02, "H13": -0.01, "H14": 0.0, "H15": 0.0, "H16": 0.08, "H17": 0.01, "H18": -0.01, "H19": -0.02, "H20": 0.06, "H21": 0.01, "H22": 0.06, "H23": 0.08, "C1": -0.73, "C2": -0.02, "C3": 0.36, "C4": -0.01, "C5": -0.73, "C6": -0.01, "C7": 0.4, "C8": -0.73, "C9": 0.0, "C10": -0.78, "C11": -0.77, "C12": 0.39}, "mean_basin_volumes_Å3": {"N": 14.9, "H": 6.9, "Al": 4.8, "C": 12.6, "O": 11.7}}, "ground_state": {"method": "r²SCAN+rVV10", "program": "our DFT code", "energy_above_hull_meV_per_atom": 229, "magnetic_order": "none"}, "notes_on_the_results": {"notes": ["The remaining notes are on the crystal's structure and ground state.", "Its volume ends 7% smaller than in the measured structure from which it began. The calculation leaves out thermal and zero-point expansion."]}, "run_times": {"this_property": ["Our DFT code, r²SCAN+rVV10 single point with Bader charges (78 atoms, 60 k-points): 36 s on 16 vCPUs (AMD EPYC)."]}}